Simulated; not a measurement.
{"formula": "Hf4Co4Ge7", "space_group": "I4/mmm", "property": "band gap", "method": {"name": "HSE06, without phonons or spin–orbit coupling", "program": "dft", "known_error": "In our tests HSE06 closed several narrow gaps, of up to 0.3 eV, and an optical one of 0.75 eV. A zero can also be false where the real crystal has a lower symmetry."}, "notes": ["The remaining notes are on the crystal's structure and ground state.", "r²SCAN puts the magnetic metals Cr, Fe and Co too low in energy beside many of their compounds, so one that has been made can seem unstable, most of all where that element is among its competing phases."], "structure": {"cell": {"a": 13.092, "c": 5.165}, "sites": [["Hf", "8h", 0.3611, 0.3611, 0], ["Hf", "8i", 0.1957, 0, 0], ["Co", "16k", 0.1485, 0.6485, 0.25], ["Ge", "4e", 0, 0, 0.2507], ["Ge", "8h", 0.2073, 0.2073, 0], ["Ge", "8i", 0.406, 0, 0], ["Ge", "8j", 0.2078, 0.5, 0]], "relaxed_in": "r²SCAN", "starting_structure": "a calculated one from the Materials Project"}, "values": {"band_gap_eV": 0.0}, "ground_state": {"method": "r²SCAN", "program": "dft", "energy_above_hull_meV_per_atom": 16, "band_gap_eV": 0.0, "band_gap_with_spin_orbit_eV": 0.0, "magnetic_order": "none"}, "run_times": {"this_property": ["HSE06 single point with band energies (30 atoms, 40 k-points, bands at 10 k-points): 87 s on 32 vCPUs (AMD EPYC)."]}}